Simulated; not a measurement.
{"formula": "Sc3Pd5Ag", "space_group": "P6_3/mcm", "property": "optical response and colour of a metal", "method": {"name": "r²SCAN", "program": "dft", "known_error": "In our tests on 21 metals, its reflectance near 633 nm missed the measured one by 4 percentage points in the median, but by 19 to 28 in copper, TiN and AuAl₂, and in an earlier test by 38 in VN."}, "notes": ["The spectrum is that of independent particles, without local fields or spin–orbit coupling. The free electrons' damping isn't calculated, but taken as 0.1 eV. The transitions between bands are smeared by 0.1 eV, and their lifetimes, which would smooth peaks and dips, are left out.", "A reflectance is a flat surface's at normal incidence, and the colour is that of its mirror reflection in daylight. They and ε are means over polarisations. The film is free-standing and has that mean ε, and the sunlight is AM1.5G. The sphere is far smaller than the wavelength, and a value for a range is a mean over photon energy. The dip is the lowest clear local minimum from 390 to 750 nm, and its place is only rough.", "The lowest plasmon is taken as the first energy at which ε₁ rises through zero with an ε₂ under 2, or under 5 if that zero is sharp. The strongest peak of energy loss can lie far higher. Over 8 eV ε₁ often grazes zero, so the plasmon can be many eV wide, and another zero could have counted. Its energy hasn't been tested against measurement."], "values": {"unscreened_plasma_energy_of_free_electrons_eV": 4.86, "least_unscreened_plasma_energy_over_polarisations_eV": 4.68, "polarisation_of_plasmon_and_onset": "along c", "lowest_plasmon_eV": 9.24, "interband_onset_eV": null, "reflectance_percent": {"450 nm": 44, "550 nm": 41, "633 nm": 41, "650 nm": 41}, "permittivity_at_633_nm": {"ε1": 3.1, "ε2": 12}, "dip_in_reflectance": {"wavelength_nm": 530, "reflectance_percent": 40}, "interband_ε2": {"0.5 eV": 73, "0.75 eV": 27, "1 eV": 14, "1.25 eV": 9.9, "1.5 eV": 9.1, "2 eV": 12, "3 eV": 15, "5 eV": 8.7}, "colour_CIELAB": {"L*": 70, "a*": 2, "b*": -3, "C*": 3}, "sunlight_absorbed_by_an_opaque_piece_percent": 42, "daylight_through_a_10_nm_film_percent": 34, "width_of_hyperbolic_range_eV": 0.0, "absorption_of_a_small_sphere_in_water_um2_per_um3": {"400 to 700 nm": 16, "700 to 1350 nm": 9.4}, "mean_interband_ε2_from_800_to_2500_nm": 21}, "structure": {"cell": {"a": 7.981, "c": 5.518}, "sites": [["Sc", "6g", 0.3566, 0, 0.25], ["Pd", "4d", "1/3", "2/3", 0], ["Pd", "6g", 0.6832, 0, 0.25], ["Ag", "2b", 0, 0, 0]], "relaxed_in": "r²SCAN", "starting_structure": "a calculated one from the Alexandria database"}, "ground_state": {"method": "r²SCAN", "program": "dft", "energy_above_hull_meV_per_atom": 35, "magnetic_order": "none"}, "notes_on_the_results": {"notes": ["The free electrons' plasma energy is 4.86 eV (4.7 across c and 5.2 along c). The plasmon is given for light polarised along c, where the crystal conducts best. That polarisation's ε₁ first rises through zero at 1.43 eV, but with an ε₂ of 15 that is too damped to count as a plasmon. The lowest zero that is sharp, or has little loss, is the plasmon at 9.24 eV.", "Up to 8 eV, the mean ε₂ of the transitions between bands has a local peak of 15 at 3.0 eV. For light polarised along c, the ε₂ of the transitions between bands is already over 1 at 0.3 eV, the lowest energy that is looked at, so no onset is given. A clear window, in which it stays under 1 just above the plasmon, is looked for only where the plasmon lies under 5 eV.", "At 633 nm, by axis, ε is 1.1 + 8.1i across c and 7.2 + 20i along c. Depending on the polarisation, it reflects 36% across c and 49% along c, a contrast of 13 points.", "Between 0.5 and 5 eV, a small sphere of it in water absorbs with its most prominent peak at 1.75 eV, where its cross-section for each volume is 19 μm² per μm³ and ε is −2.5 + 7.5i for the polarisation that absorbs most. By 5 eV that cross-section has risen further, to 61. The sphere's plasmon needs ε₁ near −3.5 and a small ε₂.", "From 2.43 eV to 4.10 eV, ε₁ is negative for one polarisation and positive for another, and that is the widest of several such stretches. But to count as hyperbolic it has to be larger in size than ε₂ in both, and no such range is 0.05 eV wide. Within that stretch it comes nearest at 2.76 eV, where ε is 8.3 + 11i across c and −3.3 + 15i along c."]}, "run_times": {"this_property": ["r²SCAN single point with independent-particle optics (18 atoms, 288 k-points, 316 bands, k·p interpolation between the k-points): 6.5 min on 4 vCPUs (Intel Xeon)."]}}